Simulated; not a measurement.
{"formula": "CaCu2Zn2", "space_group": "I4/mmm", "property": "Bader charges", "method": {"name": "r²SCAN, with Bader's analysis of the density", "program": "our DFT code", "known_error": "In our tests on over 100 crystals, our DFT code's and VASP's mean charges of an element differed by 0.01 e in the median, and by about 0.3 e at most, in perchlorates, where our DFT code's match a calculation with all the electrons."}, "notes": ["A Bader charge is not an oxidation state: in a salt it's usually smaller, and in an alloy it also counts how the atoms share the space.", "Our own script averages the atoms' charges, and gives any maximum of the density on a bond between two like atoms of a non-metal or metalloid to those atoms.", "Electrons between the atoms, as in an electride, count as an atom's unless the density has a maximum there."], "values": {"mean_charges_e": {"Ca": 1.41, "Cu": -0.62, "Zn": -0.09}, "mean_basin_volumes_Å3": {"Ca": 13.9, "Cu": 19.0, "Zn": 17.2}}, "structure": {"cell": {"a": 4.055, "c": 10.493}, "sites": [["Ca", "2a", 0, 0, 0], ["Cu", "4e", 0, 0, 0.386], ["Zn", "4d", 0, 0.5, 0.25]], "relaxed_in": "r²SCAN", "starting_structure": "a calculated one from the Alexandria database"}, "ground_state": {"method": "r²SCAN", "program": "our DFT code", "energy_above_hull_meV_per_atom": 62, "magnetic_order": "none"}, "run_times": {"this_property": ["Our DFT code, r²SCAN single point with Bader charges (5 atoms, 972 k-points): 7 s on 4 vCPUs (AMD EPYC)."]}}